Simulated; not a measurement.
{"formula": "EuSnS2", "space_group": "P2_1/c", "property": "band gap", "method": {"name": "HSE06, without phonons or spin–orbit coupling", "program": "our DFT code", "known_error": "In our tests on three rock-salt chalcogenides of divalent europium, HSE06's gap was 1 to 1.5 eV narrower than the measured one, and we have no test on its other compounds."}, "notes": ["The least direct gap is taken within one spin.", "With divalent europium this gap depends on the code: VASP's is usually about 0.3 eV narrower than our DFT code's.", "HSE06's band edges were sought on its k-mesh, at points where the ground state's bands lie at or near their edges, and where its own levels pointed to a narrower gap. So a place that symmetry doesn't fix is usually taken from those bands, and is only rough.", "HSE06 with spin–orbit coupling isn't set up here for magnets.", "Spin–orbit coupling, which is left out, may change this gap.", "Coordinates of k are in the reciprocal axes of the conventional cell.", "The remaining notes are on the crystal's structure and ground state.", "r²SCAN can make the volume of a compound of divalent Eu 5% too small.", "r²SCAN puts europium's filled 4f states too high, so the real gap may be much wider than r²SCAN's.", "r²SCAN+rVV10 can choose the wrong magnetic order, or give one to a crystal that really has none."], "caution": "The crystal's structure or ground state is in some doubt; see the notes after the results.", "values": {"band_gap_eV": 1.4, "gap_type": "indirect", "valence_top_at": "near k = (0.39, 0, −0.35)", "conduction_bottom_at": "zone-boundary point k = (0.5, 0, 0)", "least_direct_gap_eV": 1.55, "least_direct_gap_at": "near k = (0.39, 0, −0.35)", "band_gap_with_spin_orbit_eV": null}, "structure": {"cell": {"a": 5.856, "b": 11.546, "c": 5.892, "beta": 95.33}, "sites": [["Eu", "4e", 0.0489, 0.1222, 0.2624], ["Sn", "4e", 0.4635, 0.6233, 0.7008], ["S", "4e", 0.0924, 0.1238, 0.7665], ["S", "4e", 0.4449, 0.6521, 0.1406]], "relaxed_in": "r²SCAN+rVV10", "starting_structure": "a calculated one from the Open Quantum Materials Database"}, "ground_state": {"method": "r²SCAN+rVV10", "program": "our DFT code", "energy_above_hull_meV_per_atom": 21, "band_gap_eV": 0.09, "band_gap_with_spin_orbit_eV": 0.0, "magnetic_order": "ferromagnetic", "kind_of_order_is_decided_in_this_method": false}, "notes_on_the_results": {"notes": ["Both edges belong to the majority spin.", "The remaining notes are on the crystal's structure and ground state.", "The magnetic order is undecided, since the lowest states are too close to rank with confidence."]}, "run_times": {"this_property": ["Our DFT code, HSE06 single point with band energies (16 atoms, 18 k-points, bands at 12 k-points, spin-polarised): 68 s on 16 vCPUs (Intel Xeon)."]}}